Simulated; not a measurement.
{"formula": "C2H10As2N2O4", "space_group": "C2/c", "property": "lattice thermal conductivity", "of": {"temperature_K": 300}, "method": {"name": "the phonons' Boltzmann equation with three-phonon, four-phonon and isotope scattering, and wave-like tunnelling between branches, on forces from r²SCAN+rVV10", "program": "The DFT code, phono3py 4.13 and FourPhonon 1.3, with our own scripts for the force constants", "known_error": "In our tests near 300 K, some in PBEsol, crystals that were too anharmonic for this method or had imaginary modes came out at 0.3 to 4 times the measured value."}, "notes": ["An element's sites are numbered in the order in which the structure lists them.", "Wavevectors q are in the reciprocal axes of the conventional cell.", "The remaining notes are on the crystal's structure and ground state.", "The gap in r²SCAN+rVV10 is typically 20 to 30% too narrow, by our tests."], "caution": "Some of these results are doubtful; see the notes after them.", "structure": {"cell": {"a": 17.807, "b": 4.656, "c": 12.819, "beta": 133.5}, "sites": [["C", "8f", 0.0412, 0.0017, 0.2473], ["H", "8f", 0.034, 0.1871, 0.6904], ["H", "8f", 0.0343, 0.193, 0.1918], ["H", "8f", 0.1514, 0.1834, 0.451], ["H", "8f", 0.1517, 0.1881, 0.9489], ["H", "8f", 0.2048, 0.0024, 0.401], ["As", "8f", 0.1661, 0.4746, 0.1547], ["O", "8f", 0.1612, 0.4979, 0.5163], ["O", "8f", 0.2008, 0.0973, 0.1981], ["N", "8f", 0.1438, -0.0003, 0.3956]], "relaxed_in": "r²SCAN+rVV10", "starting_structure": "a measured one from the Crystallography Open Database"}, "values": {"conductivity_W_per_m_K": null}, "ground_state": {"method": "r²SCAN+rVV10", "program": "dft", "energy_above_hull_meV_per_atom": 93, "magnetic_order": "none"}, "notes_on_the_results": {"notes": ["The conductivity isn't settled, since the calculation gives its phonons a mean width of 36.2% of their frequencies, counting none as over 100%, which is too wide for the method, whose limit is 8%. That width may be the method's error, since the crystal has stiff bonds, with phonons up to 3118 cm⁻¹, and where such bonds swing, as in a molecular ion, this method can overstate four-phonon scattering. Without four-phonon scattering, whose calculated rates are unsure once they are so high, the mean width would be 8.0%. The fitted force constants give no imaginary phonon.", "Much of the heat would pass by tunnelling between modes, which this method overestimates in a crystal of weakly bound layers, chains or molecules. The solution itself came to 1.63 W/(m K), as a mean over directions. That and the figures below may be far off, and count as no values. In our tests, crystals that were too anharmonic mostly came out at 0.4 to 0.9 times their measured conductivities, but CuI at 4 times. The force constants were fitted to the forces in 70 randomly displaced supercells, with Born charges found by perturbation theory with r²SCAN.", "By direction, the solution came to 1.03 W/(m K) along a, 2.54 along b and 1.49 along c, and its principal values are 0.83, 1.51 and 2.54. The lowest lies 11° from the normal to b and c. The lowest isn't settled, since much of it is tunnelling between modes, which this method overestimates across weakly bound layers or chains. The middle principal value, 1.51, may be too high, since 94% of it is tunnelling between modes, which this method overestimates across weakly bound chains or molecules.", "The heat capacity is 1.77 MJ/(m³ K). In displacements as large as classical thermal motion's, the cubic forces are 15% of the harmonic ones. The strongest bonds set that figure, which says little of a loosely held atom. Over all the modes, most of which carry little heat, the phonons' widths are on average 36.2% of their frequencies, and would be 8.0% without four-phonon scattering. Four-phonon collisions make 48% of the scattering of those that carry the heat.", "Half of the heat is carried by phonons below 208 cm⁻¹, and nine tenths below 606, in a spectrum that reaches 3118 and whose widest gap runs from 1730 to 2653. Half is carried by free paths of over 0.45 nm, in modes that hold 7.1% of the heat capacity. Half is carried by phonons that are faster than 1.7 km/s, and half by those that live longer than 0.30 ps. These medians follow whichever modes still carry the heat, so more scattering can raise them.", "By frequency, in steps of 100 cm⁻¹ from zero, the shares of the heat are 37, 10, 14, 8, 6, 13 and 10%, with 2% above 700. By branch, counted from the lowest at each wavevector, the first 6 carry 6, 4, 7, 11, 2 and 2%, and the other 114 together 68%.", "These are the 8 modes with the largest shares of the heat on this mesh of 126 wavevectors, each with its number of equivalent wavevectors, its frequency, speed and lifetime, and their joint share: branch 4 at q = (1/3, 0, −1/3), ×2, 32 cm⁻¹, 3.5 km/s, 1.2 ps, 2.8%; branch 4 at q = (0, 1/7, 0), ×2, 46 cm⁻¹, 3.9 km/s, 0.59 ps, 2.2%; branch 3 at q = (1/3, 1/7, −1/3), ×4, 31 cm⁻¹, 2.0 km/s, 1.0 ps, 1.6%; branch 1 at q = (0, 1/7, 0), ×2, 17 cm⁻¹, 1.7 km/s, 2.0 ps, 1.5%; branch 48 at q = (2/3, 1/7, −1/3), ×4, 606 cm⁻¹, 5.3 km/s, 0.37 ps, 1.4%; branch 51 at q = (1/3, 0, 0), ×2, 662 cm⁻¹, 7.4 km/s, 0.37 ps, 1.2%; branch 1 at q = (1/3, 0, 0), ×2, 12 cm⁻¹, 1.5 km/s, 2.5 ps, 1.1%; branch 4 at q = (2/3, 1/7, 0), ×4, 47 cm⁻¹, 2.6 km/s, 0.53 ps, 1.0%. The modes nearest Γ also stand for the longer waves that the mesh misses, so their shares, and those of the lowest frequencies, depend on the mesh. The four-phonon rates are sampled at random, so the lifetime and share of a mode that is scattered mostly that way can be far off.", "It would be 18% higher without four-phonon scattering, the same with one isotope of each element, and the same by relaxation times. Tunnelling between modes gives 91% of it, or 1.5 W/(m K), which is left out of the shares of the heat above. In grains of 100 nm, whose walls scatter every phonon, it is 1.63 W/(m K), or 100% as much. That includes 1.5 W/(m K) of tunnelling, which was calculated again with the walls' scattering added to the modes' widths. Of the heat in those grains, tunnelling aside, half is carried below 209 cm⁻¹ and nine tenths below 606, and the lowest three branches carry 17%. Tunnelling isn't calculated again for the mean values without four-phonon scattering and with one isotope of each element, but is held at 1.5 W/(m K).", "By the fitted force constants, the lowest optical mode at Γ is 20 cm⁻¹, with 73% of its kinetic energy on As and 20% on O (16% on O2); and the lowest mode of the waves that double the cell, at q = (1, 0, 1/2), is 21 cm⁻¹, with 70% of its kinetic energy on As and 19% on O (13% on O2). Under 40 cm⁻¹ the fit can be off by tens of cm⁻¹, and can hide a weak instability. A mode can be low because its atoms are heavy, so these shares needn't show which atom is held most loosely.", "At 300 K its phonons are strongly damped. Heat then also shifts their frequencies, which is left out, and can change the value by a third or more. The widths and the four-phonon share may be too high, and the conductivity too low, since the crystal has stiff bonds, with phonons up to 3118 cm⁻¹, and where such bonds swing, as in a molecular ion, this method can overstate four-phonon scattering. Hydrogen's zero-point motion is large, and its effect on the force constants is left out. In our test, r²SCAN gave LiH 1.5 times its measured conductivity, and NaH 3 times a pressed pellet's.", "In its harmonic spectrum, by frozen waves, a mode at Γ or on the zone's boundary is too soft, beside the calculation's noise, to be sure of its frequency or that it's real."]}, "run_times": {"this_property": ["Drawing of randomly displaced supercells: 6 s on 4 vCPUs (AMD EPYC).", "r²SCAN+rVV10 single point, 74 runs: from 5 s (120 atoms, 3 k-points) to 61 s (200 atoms, 2×2×2 k-mesh) on 16 vCPUs, summing to 20 min.", "r²SCAN DFPT permittivity and Born charges with their ground state (40 atoms, 24 k-points, further k-points of its own for the field's response): 10 s on 16 vCPUs (AMD EPYC).", "phono3py and FourPhonon, phonon Boltzmann transport with three-phonon scattering and randomly sampled four-phonon processes, after a fit of force constants to given forces (40 atoms, 126 three-phonon q-points): 23 min on 16 vCPUs (AMD EPYC).", "Together these used 12 vCPU-hours."]}}